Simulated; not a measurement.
{"formula": "K2EuF6", "space_group": "Immm", "property": "relaxed structure and formation energy", "method": {"name": "r²SCAN", "program": "dft", "known_error": "On oxides and halides in our tests, it missed measured formation enthalpies by 0.07 eV per atom and volumes by 1% on average. Its competing phases and elements may have used any of our builds. Put on one zero, their energies agreed within 0.13 meV per atom in nine of ten, but about one magnetic run in fifty ended in another state."}, "notes": ["A learned potential took the relaxation's first steps, and DFT finished it. No distortion of lower symmetry was looked for, except any that an order of spins or orbitals brings, so the crystal may be unstable against one.", "The hull is built from a list of measured and predicted phases of these elements, in the same method. Most of those were relaxed by a learned potential and then loosely by DFT, which in a few left the potential's cell as it was.", "A label such as F1 counts that element's sites, in the structure's order.", "The formation energy is relative to bcc K, distorted bcc Eu (antiferromagnetic in r²SCAN) and F₂ molecules.", "r²SCAN puts Eu's filled 4f levels too high, which narrows the gap of a compound of divalent Eu or closes it, and its volume can be 5% too small. It also binds trivalent Eu too weakly, by about 0.6 eV for each Eu atom beyond its usual error, in our test against measurement.", "Beside the open 4f shell of trivalent Ce, Eu or Yb, the gap in r²SCAN usually opens at the 4f levels, and was 4 to 8 times too narrow in our tests on five oxides.", "r²SCAN can choose the wrong magnetic order, or give one to a crystal that really has none."], "caution": "Some of these results are doubtful; see the notes after them.", "values": {"formation_energy_eV_per_atom": -3.155, "energy_above_hull_meV_per_atom": 0, "cohesive_energy_eV_per_atom": 4.17, "band_gap_eV": 0.31, "gap_is_direct": true, "least_direct_gap_eV": 0.31, "density_g_per_cm3": 3.83, "volume_Å3_per_atom": 16.58, "magnetic_order": "ferromagnetic", "kind_of_order_is_decided_in_this_method": false, "net_moment_μB_per_formula_unit": 5.0, "dimensions_of_bonding": 3, "is_polar": false, "nearest_neighbours_Å": {"Eu–F": 2.18, "K–F": 2.66}, "neighbours": {"K": "8 F (4 at 2.66, 2 at 2.70 and 2 at 2.71 Å) [distorted KF₈ cube]", "Eu": "8 F (4 at 2.18 and 4 at 2.36 Å) [EuF₈ cube]", "F1": "2 Eu at 2.36 Å (117° apart) and 2 K at 2.70 Å", "F2": "1 Eu at 2.18 Å and 3 K (2 at 2.66 and 1 at 2.71 Å)"}, "shortest_distances_of_other_pairs_Å": {"K–K": 3.99}, "lowest_mixture_of_other_formulas": [{"formula": "KEuF4", "space_group": "Pnma", "share_of_atoms": 0.667, "formation_energy_eV_per_atom": -3.7, "structure_is_from": "the Materials Project"}, {"formula": "KF2", "space_group": "I4/mmm", "share_of_atoms": 0.333, "formation_energy_eV_per_atom": -2.048, "structure_is_from": "our own calculations"}], "energy_above_that_mixture_meV_per_atom": -6}, "structure": {"cell": {"a": 4.033, "b": 6.112, "c": 12.105}, "sites": [["K", "4i", 0, 0, 0.3354], ["Eu", "2a", 0, 0, 0], ["F", "4h", 0, 0.2986, 0.5], ["F", "8l", 0, 0.2203, 0.1411]], "relaxed_in": "r²SCAN", "before_relaxation": {"source": "a guess, made by putting other elements into another crystal's structure, and relaxing or resizing it with learned potentials", "space_group": "Immm", "cell": {"a": 4.027, "b": 6.039, "c": 12.198}, "sites": [["K", "4i", 0, 0, 0.3337], ["Eu", "2a", 0, 0, 0], ["F", "4h", 0, 0.2966, 0.5], ["F", "8l", 0, 0.2216, 0.1421]]}}, "notes_on_the_results": {"notes": ["Through its 8 F, Eu shares edges with 2 Eu. That count leaves out K.", "Learned potentials relaxed some other structures of this formula and put them higher, and DFT didn't calculate them, so one may still be lower. The nearest are in space groups C2/c and P-62m, and are estimated to lie about 20 and 20 meV per atom higher.", "The relaxed crystal is itself among the listed phases, one built by analogy with a form of K₂UF₆.", "Its Eu has a moment of about 6 μB, which marks it as trivalent, or nearly so. The real trivalent ion has no moment in its ground state, since its orbital moment, which is left out here, cancels its spin. r²SCAN also puts its one empty majority-spin 4f level at or just above the Fermi level, which closes any real gap or makes it far too narrow.", "The magnetic order is undecided, since the lowest states are too close to rank with confidence.", "The band gap is direct, at a point near k = (0.47, 0.01, 0.03). Both edges of the gap belong to the majority spin. The conduction bands are as low at the zone-boundary point k = (0.5, 0, 0.5), to within 0.01 eV. Here k is in the reciprocal axes of the conventional cell."]}, "run_times": {"relaxation_and_ground_state": ["The learned potential PET-OMat, first guess at the structure, which DFT may not use (9 atoms): 11 s on 4 vCPUs (AMD EPYC).", "r²SCAN single point, 7 runs (spin-polarised): from 17 s (9 atoms, 72 k-points) to 53 s (9 atoms, 360 k-points) on 4 vCPUs (Intel Xeon), summing to 4.0 min.", "r²SCAN single point, 5 runs (spin-polarised): from 8 s (18 atoms, 64 k-points, light settings) to 38 s (36 atoms, 60 k-points, light settings) on 16 vCPUs, summing to 82 s.", "r²SCAN relaxation (9 atoms, 128 k-points, spin-polarised, 6 steps): 11 s on 16 vCPUs (Intel Xeon).", "r²SCAN single point with band energies, 2 runs (9 atoms, 324 k-points, spin-polarised): 8 s (bands at 26 k-points) and 27 s (bands at 165 k-points) on 16 vCPUs (Intel Xeon).", "Together these used 51 vCPU-minutes."]}}